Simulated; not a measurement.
{"formula": "Ba(IO3)2·H2O", "space_group": "C2/c", "property": "orbital make-up of the electronic states", "method": {"name": "r²SCAN, with Löwdin's projections of the states", "program": "our DFT code", "known_error": "In our tests on 61 crystals, our DFT code and VASP agreed within 0.05 eV on a centre and 1 point on a share nine times in ten, but another choice of orbitals often changes a share by 10 to 60% of itself, and typically moves a centre by 0.1 eV, or by 0.3 for an early metal's d and 0.7 for a metal's p."}, "notes": ["Our DFT code projects the states on free atoms' orbitals, made orthogonal by Löwdin's method, and our own script averages over energy, so counts and shares are approximate.", "A shell's centre is the mean energy of the middle 80% of its filled states, over all its element's atoms, and its marks are the means around their 10% and 90% points. Its count includes its share of the bonds, so a formally empty shell has one too.", "What a shell has below the lowest energy that is counted, as in the 2s bands of N, O and F, is left out, so its count can be short.", "Energies are from the valence-band top, and states are counted down to −12 eV, or −17 for Ba 5p. A shell may have gaps between its marks, so its centre is a mean and needn't be a level. Weight in a distant band can pull a mark far out, and the centre too.", "The shares of the highest filled and the lowest empty state are means over any states that are degenerate with them. Those within 0.3 eV can differ, since a flatter band nearby can outweigh that state.", "The rest of the states lies in shells that aren't named, such as most elements' outer s, or in no orbital, as between the atoms. Most metals' empty p shells aren't projected on, so their neighbours' counts and shares take in part of that weight.", "The empty d shell of Ba is projected on for the shares, and not for the counts.", "The d shell of Ba is wide enough to take in part of the neighbours' states, so its weight in the filled states can be too high.", "These states are calculated without spin–orbit coupling, which would split Ba 5p and I 5p.", "The remaining notes are on the crystal's structure and ground state.", "The gap in r²SCAN is typically 20 to 30% too narrow, by our tests."], "structure": {"cell": {"a": 13.22, "b": 8.024, "c": 9.031, "beta": 131.3}, "sites": [["Ba", "4e", 0, 0.14, 0.25], ["H", "8f", 0.033, 0.2647, 0.8625], ["I", "8f", 0.1861, 0.4641, 0.6961], ["O", "4e", 0, 0.8045, 0.25], ["O", "8f", 0.0871, 0.3444, 0.0926], ["O", "8f", 0.1467, 0.0493, 0.6335], ["O", "8f", 0.1847, 0.4076, 0.5007]], "relaxed_in": "r²SCAN", "starting_structure": "a measured one from the Crystallography Open Database"}, "values": {"filled_shells": {"Ba 5p": {"electrons_per_atom": 6.0, "centre_eV": -9.5, "lower_mark_eV": -9.9, "upper_mark_eV": -8.4}, "H 1s": {"electrons_per_atom": 0.4, "centre_eV": -6.35, "lower_mark_eV": -7.0, "upper_mark_eV": -3.0}, "I 5p": {"electrons_per_atom": 2.3, "centre_eV": -4.52, "lower_mark_eV": -6.7, "upper_mark_eV": -2.4}, "O 2p": {"electrons_per_atom": 5.0, "centre_eV": -1.88, "lower_mark_eV": -5.4, "upper_mark_eV": -0.3}}, "shares_within_0.3_eV_of_the_valence_band_top_percent": {"O 2p": 87, "I 5p": 4, "the rest": 8}, "shares_within_0.3_eV_of_the_conduction_band_bottom_percent": {"I 5p": 52, "O 2p": 29, "Ba 5d": 2, "the rest": 16}, "shares_of_the_highest_filled_state_percent": {"O 2p": 85, "I 5p": 5, "the rest": 9}, "shares_of_the_lowest_empty_state_percent": {"I 5p": 52, "O 2p": 28, "Ba 5d": 2, "the rest": 17}}, "ground_state": {"method": "r²SCAN", "program": "our DFT code", "energy_above_hull_meV_per_atom": 0, "magnetic_order": "none"}, "notes_on_the_results": {"notes": ["The highest energy at which Ba 5p holds most of the states is −9.15 eV, and the next band begins 2.25 eV above that."]}, "run_times": {"this_property": ["Our DFT code, r²SCAN single point with density of states, 2 runs (24 atoms, 5×5×5 k-mesh, 10×10×10 k-mesh for the density of states): 62 to 65 s each on 16 vCPUs (AMD EPYC).", "Of these, the runs added for the analysis of the shells (methods run: r²SCAN) used 17 vCPU-minutes.", "Of these, the runs added for the analysis of the band edges (methods run: r²SCAN) used 17 vCPU-minutes.", "A calculation may also rest on runs that weren't added for it."]}}